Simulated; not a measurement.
{"formula": "YSc4Zn5", "space_group": "P4/mmm", "property": "surface energy and work function", "of": {"face": "(1 0 0)", "terminations": ["YSc4, with 5 Zn at 1.69 Å beneath it as cut", "5 Zn, with YSc4 at 1.69 Å beneath it as cut"]}, "method": {"name": "r²SCAN on a slab", "program": "dft", "known_error": "In our r²SCAN tests, work functions were 0.2 eV too low on average and up to 0.7 (37 faces of 16 crystals), and five elements' mean surface energies within 21% of measurement; compounds' are untested."}, "notes": ["The surface stress is rough: in our test on one face of a metal, it went from 0.8 to 1.9 N/m with the mesh and the thickness.", "The cut breaks 28.1 Sc–Zn (2.86 to 2.90 Å), 7.0 Sc–Sc (3.38 Å), 7.0 Y–Zn (3.08 Å) and 1.8 Y–Y (3.38 Å) bonds per nm², for the two new faces together.", "The slab's two sides differ, so its energy and stress are their means, and any pair of numbers is in the order of the terminations.", "The slab is bare and stoichiometric. A learned potential (PET-OMat) chose its cut and starting positions, from which r²SCAN relaxed it, with its middle held. A reconstruction may have been missed, and no other thickness was tried."], "structure": {"cell": {"a": 3.378, "c": 16.885}, "sites": [["Y", "1a", 0, 0, 0], ["Sc", "2g", 0, 0, 0.2082], ["Sc", "2g", 0, 0, 0.4027], ["Zn", "1d", 0.5, 0.5, 0.5], ["Zn", "2h", 0.5, 0.5, 0.1147], ["Zn", "2h", 0.5, 0.5, 0.3048]], "relaxed_in": "r²SCAN", "starting_structure": "a calculated one from the Alexandria database", "slab": {"atoms": 40, "thickness_A": 13.5, "surface_cell": {"a": 3.38, "b": 16.88, "gamma": 90.0}}}, "values": {"mean_surface_energy_J_per_m2": 1.57, "work_function_eV": [3.21, 4.24], "mean_tensile_surface_stress_averaged_over_directions_N_per_m": 1.2, "outer_atoms_move_out_from_slab_middle_A": [{"Y": 0.01, "Sc": -0.13}, {"Zn": {"least": -0.08, "greatest": 0.06}}]}, "ground_state": {"method": "r²SCAN", "program": "dft", "energy_above_hull_meV_per_atom": 7, "magnetic_order": "none"}, "run_times": {"this_property": ["The learned potential PET-OMat, first guess at the structure, which DFT may not use (10 atoms): 13 s on 4 vCPUs (Intel Xeon).", "The learned potential PET-OMat, screening and relaxations of candidate slabs, 3 runs (at most 112 atoms): from 30 s (1 face) to 3.1 min (15 faces) on 16 vCPUs (AMD EPYC), summing to 4.1 min.", "r²SCAN relaxation in a fixed cell, 3 runs (cell with vacuum): from 10 s (10 atoms, 121 k-points, 4 steps) to 2.4 min (40 atoms, 33 k-points, 4 steps) on 16 vCPUs, summing to 3.8 min.", "r²SCAN single point, 5 runs: from 14 s (10 atoms, 1,024 k-points) to 52 s (40 atoms, 64 k-points, cell with vacuum) on 16 vCPUs, summing to 2.5 min.", "r²SCAN single point (10 atoms, 256 k-points, cell with vacuum): 82 s on 4 vCPUs (Intel Xeon).", "Together these used 2.9 vCPU-hours.", "These runs were for 3 cuts of its faces together."]}}